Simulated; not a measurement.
{"formula": "Fe5NiPt2", "space_group": "Pbam", "property": "magnetic ground state among collinear orders", "method": {"name": "r²SCAN", "program": "dft", "known_error": "On metals of V to Ni other than oxides and halides in our tests, it told rightly whether a magnet has a net moment or is an antiferromagnet in 82 of 96, made strong magnets' net moments 14% too large on average, and gave moments to 13 of 22 that have no magnetic order. Its competing phases and elements may have used any of our builds. Put on one zero, their energies agreed within 0.13 meV per atom in nine of ten, but about one magnetic run in fifty ended in another state."}, "notes": ["The moments are spins alone, and a site's is that within a sphere whose radius is about 0.4 of its atom's shortest bond.", "A label such as Fe1 counts that element's sites, in the structure's order.", "The values with spin–orbit coupling rest on a further run, with no atom moved and the spins started along c. All the others leave it out.", "Moments that are too large can reverse the polarisation's sign, as they do in iron.", "r²SCAN puts the magnetic metals Cr, Fe and Co too low in energy beside many of their compounds, so one that has been made can seem unstable, most of all where that element is among its competing phases.", "In our tests r²SCAN made most magnetic metals' net moments too large, a few by over half. A weak moment can be several times too large, and even a large one may not be real."], "caution": "Some of these results are doubtful; see the notes after them.", "values": {"magnetic_order": "ferromagnetic", "kind_of_order_is_decided_in_this_method": true, "net_moment_μB_per_formula_unit": 16.4, "magnetisation_T": 1.86, "site_moments_μB": {"Fe1": 3.11, "Fe2": 3.12, "Fe3": 3.08, "Ni": 0.82, "Pt": 0.38}, "spin_polarisation_at_fermi_level_percent": -61, "with_spin_orbit": {"sizes_of_spin_moments_μB": {"Fe": 3.1, "Ni": 0.81, "Pt": 0.38}, "net_spin_moment_μB_per_formula_unit": 16.35}, "without_it_on_the_same_k_points": {"sizes_of_spin_moments_μB": {"Fe": 3.1, "Ni": 0.81, "Pt": 0.38}, "net_spin_moment_μB_per_formula_unit": 16.37}, "list_of_orders": [{"order": "parallel spins", "energy_meV_per_magnetic_atom": 0}, {"order": "spins opposed in none of the Fe1–Fe3 pairs at 2.58 Å, all of the Fe2–Fe2 pairs at 2.63 Å and none of the Fe3–Fe3 pairs at 3.61 Å", "energy_meV_per_magnetic_atom": 119}, {"order": "spins opposed in 1/4 of the Fe1–Fe3 pairs at 2.58 Å, half of the Fe2–Fe2 pairs at 2.63 Å and half of the Fe3–Fe3 pairs at 3.61 Å", "energy_meV_per_magnetic_atom": 144}, {"order": "spins opposed in all of the Fe1–Fe3 pairs at 2.58 Å, none of the Fe2–Fe2 pairs at 2.63 Å and none of the Fe3–Fe3 pairs at 3.61 Å", "energy_meV_per_magnetic_atom": 161}]}, "structure": {"cell": {"a": 5.26, "b": 10.616, "c": 3.685}, "sites": [["Fe", "2a", 0, 0, 0], ["Fe", "4g", 0.018, 0.2576, 0], ["Fe", "4h", 0.2449, 0.8812, 0.5], ["Ni", "2c", 0, 0.5, 0], ["Pt", "4h", 0.2432, 0.6267, 0.5]], "relaxed_in": "r²SCAN", "starting_structure": "a calculated one from the Alexandria database"}, "ground_state": {"method": "r²SCAN", "program": "dft", "energy_above_hull_meV_per_atom": 25}, "notes_on_the_results": {"notes": ["By their coarse meshes of k-points, the list's energies can be several meV off.", "The polarisation is averaged over about 0.1 eV, and is negative since it favours the minority spin.", "This is the lowest state found from 28 collinear starts. The list's distances and energies, per Fe or Ni atom, are from rougher runs with fewer k-points, on the structure relaxed from parallel spins. With the two compared states relaxed and with the full k-points, the best other state lies 113 meV per Fe or Ni atom higher. The list leaves out further states, from +155 up."]}}